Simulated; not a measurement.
{"formula": "KNa2LiRh2O6", "space_group": "C2/m", "property": "band gap", "method": {"name": "HSE06, without phonons or spin–orbit coupling", "program": "dft", "known_error": "In our one test on a magnet of a 4d or 5d metal HSE06's gap was about 2 eV wider than the measured one, and in 44 magnetic insulators of 3d metals it missed by 0.7 eV on average."}, "notes": ["Whether the gap is direct is judged in the zone of the magnetic cell, which is twice as large as the crystal's primitive cell and folds its bands.", "An atomic sphere holds only a third to three quarters of a 4d or 5d ion's spin.", "The remaining notes are on the crystal's structure and ground state.", "r²SCAN can choose the wrong magnetic order, or give one to a crystal that really has none."], "caution": "Some of these results are doubtful; see the notes after them.", "structure": {"cell": {"a": 5.361, "b": 9.312, "c": 5.713, "beta": 108.44}, "sites": [["K", "2a", 0, 0, 0], ["Na", "4g", 0, 0.3419, 0], ["Li", "2d", 0, 0.5, 0.5], ["Rh", "4h", 0, 0.17, 0.5], ["O", "4i", 0.2312, 0, 0.6777], ["O", "8j", 0.2416, 0.3127, 0.6994]], "relaxed_in": "r²SCAN", "starting_structure": "a calculated one from the Open Quantum Materials Database"}, "values": {"band_gap_eV": 1.53, "gap_type": "direct", "least_direct_gap_eV": 1.53, "sizes_of_the_largest_moments_within_atomic_spheres_μB": {"Rh": 0.56, "O": 0.11}}, "ground_state": {"method": "r²SCAN", "program": "dft", "energy_above_hull_meV_per_atom": 32, "band_gap_eV": 0.11, "magnetic_order": "antiferromagnetic"}, "notes_on_the_results": {"notes": ["HSE06 can hold up moments and open a false gap in a compound of a 4d or 5d metal that is really a metal, as many ruthenates and molybdates are.", "The remaining notes are on the crystal's structure and ground state.", "The ground state leaves out spin–orbit coupling, which is strong on Rh, and can change or remove the moments, and with them the order and any gap."]}, "run_times": {"this_property": ["HSE06 single point with band energies, 2 runs (24 atoms, 36 k-points, spin-polarised): 35 s (bands at 5 k-points) and 57 s (bands at 4 k-points) on 16 vCPUs."]}}